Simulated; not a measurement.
{"formula": "SnTa3(PO4)6", "space_group": "R3", "property": "electric field gradients and quadrupole couplings", "method": {"name": "r²SCAN", "program": "dft", "known_error": "In our tests on 74 crystals, none a known magnet or with a U, 83 quadrupole couplings lay typically 10% from the measured ones, but small ones can be far off, and in four salts with nearly degenerate d orbitals Fe's Mössbauer splittings were mostly 1.6 to 3 times too large."}, "notes": ["The gradients are for atoms at rest. Vzz is the tensor's principal value of largest size. A coupling is the size of eQVzz/h, for the isotope's tabulated quadrupole moment Q (Stone, IAEA, INDC(NDS)-0833, 2021). A site's number counts its element's sites in the structure's order.", "Spin–orbit coupling is left out, which can move the gradients at and beside Sn and Ta. In our tests it moved some heavy elements' by next to nothing, and Bi's in Bi₂Se₃ by over half.", "The gradients are those of the magnetic state, whose order, uneven filling of the orbitals or slight distortion can give a site a gradient or an asymmetry that the structure's symmetry forbids. Where it makes a site's atoms differ, the largest is given. An NQR line leaves out the hyperfine field of that order, which would split it.", "The remaining notes are on the crystal's structure and ground state.", "The magnetic orders were compared without spin–orbit coupling, which is strong on Ta, and can change which is lowest.", "r²SCAN can choose the wrong magnetic order, or give one to a crystal that really has none."], "caution": "Some of these results are doubtful; see the notes after them.", "structure": {"cell": {"a": 8.702, "c": 22.167}, "sites": [["Sn", "3a", 0, 0, -0.0007], ["Ta", "3a", 0, 0, 0.2152], ["Ta", "3a", 0, 0, 0.4995], ["Ta", "3a", 0, 0, 0.7137], ["P", "9b", 0.0016, 0.2872, 0.6076], ["P", "9b", 0.005, 0.7203, 0.1052], ["O", "9b", 0.0098, 0.1889, 0.5512], ["O", "9b", 0.0098, 0.1899, 0.2649], ["O", "9b", 0.0474, 0.8342, 0.7628], ["O", "9b", 0.0597, 0.8439, 0.0511], ["O", "9b", 0.1547, 0.6788, 0.1163], ["O", "9b", 0.1586, 0.6807, 0.8287], ["O", "9b", 0.1629, 0.4559, 0.3299], ["O", "9b", 0.1767, 0.4593, 0.6121]], "relaxed_in": "r²SCAN", "starting_structure": "a guess, made by putting other elements into another crystal's structure, and relaxing or resizing it with learned potentials"}, "values": {"sites": {"Sn": {"Vzz_1e21_V_per_m2": 0.82, "asymmetry": 0.0}, "Ta1": {"Vzz_1e21_V_per_m2": 0.46, "asymmetry": 0.0, "isotope": "181Ta", "quadrupole_coupling_size_MHz": 35.2, "highest_NQR_line_MHz": 7.54}, "Ta2": {"Vzz_1e21_V_per_m2": -0.88, "asymmetry": 0.0, "isotope": "181Ta", "quadrupole_coupling_size_MHz": 67.4, "highest_NQR_line_MHz": 14.4}, "Ta3": {"Vzz_1e21_V_per_m2": -16.8, "asymmetry": 0.0, "isotope": "181Ta", "quadrupole_coupling_size_MHz": 1287, "highest_NQR_line_MHz": 276}, "P1": {"Vzz_1e21_V_per_m2": 1.7, "asymmetry": 0.88}, "P2": {"Vzz_1e21_V_per_m2": 1.59, "asymmetry": 0.48}, "O1": {"Vzz_1e21_V_per_m2": 9.98, "asymmetry": 0.05, "Vzz_axis": "towards a neighbouring P", "isotope": "17O", "quadrupole_coupling_size_MHz": 6.18, "highest_NQR_line_MHz": 1.85}, "O2": {"Vzz_1e21_V_per_m2": 9.79, "asymmetry": 0.06, "Vzz_axis": "towards a neighbouring P", "isotope": "17O", "quadrupole_coupling_size_MHz": 6.06, "highest_NQR_line_MHz": 1.82}, "O3": {"Vzz_1e21_V_per_m2": 9.99, "asymmetry": 0.08, "Vzz_axis": "towards a neighbouring P", "isotope": "17O", "quadrupole_coupling_size_MHz": 6.18, "highest_NQR_line_MHz": 1.85}, "O4": {"Vzz_1e21_V_per_m2": 11.6, "asymmetry": 0.2, "Vzz_axis": "at 12° to its shortest bond (to P)", "isotope": "17O", "quadrupole_coupling_size_MHz": 7.18, "highest_NQR_line_MHz": 2.14}, "O5": {"Vzz_1e21_V_per_m2": 9.8, "asymmetry": 0.04, "Vzz_axis": "towards a neighbouring P", "isotope": "17O", "quadrupole_coupling_size_MHz": 6.07, "highest_NQR_line_MHz": 1.82}, "O6": {"Vzz_1e21_V_per_m2": 10.1, "asymmetry": 0.06, "Vzz_axis": "towards a neighbouring P", "isotope": "17O", "quadrupole_coupling_size_MHz": 6.26, "highest_NQR_line_MHz": 1.88}, "O7": {"Vzz_1e21_V_per_m2": 9.89, "asymmetry": 0.1, "Vzz_axis": "towards a neighbouring P", "isotope": "17O", "quadrupole_coupling_size_MHz": 6.12, "highest_NQR_line_MHz": 1.83}, "O8": {"Vzz_1e21_V_per_m2": 11.9, "asymmetry": 0.2, "Vzz_axis": "at 13° to its shortest bond (to P)", "isotope": "17O", "quadrupole_coupling_size_MHz": 7.36, "highest_NQR_line_MHz": 2.19}}}, "ground_state": {"method": "r²SCAN", "program": "dft", "energy_above_hull_meV_per_atom": 3, "magnetic_order": "ferromagnetic", "kind_of_order_is_decided_in_this_method": false}, "notes_on_the_results": {"notes": ["By Löwdin's projections, O4's p orbital along the axis of Vzz holds 1.52 electrons, and the two across it 1.81 each on average; O6's p orbital along the axis of Vzz holds 1.54 electrons, and the two across it 1.77 each on average; O8's p orbital along the axis of Vzz holds 1.51 electrons, and the two across it 1.81 each on average. These counts move charge from anions to cations, so they compare only between sites with like neighbours, and to about 0.03 electron. In our tests such counts followed large changes of a gradient, but not always those of about 10%.", "Where the asymmetry is near 1, Vzz's sign and axis say little.", "The remaining notes are on the crystal's structure and ground state.", "The magnetic order is undecided, since the lowest states are too close to rank with confidence.", "Without a U, the gap in r²SCAN of a compound with moments on an open d shell can be several times too narrow."]}, "run_times": {"this_property": ["r²SCAN single point with electric field gradients (34 atoms, 98 k-points, spin-polarised): 48 s on 16 vCPUs (AMD EPYC).", "r²SCAN single point (34 atoms, 98 k-points, spin-polarised): 61 s on 16 vCPUs (AMD EPYC).", "Together these used 29 vCPU-minutes."]}}